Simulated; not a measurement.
{"formula": "SrCu2Sb2O4Se2", "space_group": "I4/mmm", "property": "orbital make-up of the electronic states", "method": {"name": "r²SCAN+rVV10, with Löwdin's projections of the states", "program": "our DFT code", "known_error": "In our tests on 61 crystals, our DFT code and VASP agreed within 0.05 eV on a centre and 1 point on a share nine times in ten, but another choice of orbitals often changes a share by 10 to 60% of itself, and typically moves a centre by 0.1 eV, or by 0.3 for an early metal's d and 0.7 for a metal's p."}, "notes": ["Our DFT code projects the states on free atoms' orbitals, made orthogonal by Löwdin's method, and our own script averages over energy, so counts and shares are approximate.", "A shell's centre is the mean energy of the middle 80% of its filled states, over all its element's atoms, and its marks are the means around their 10% and 90% points. Its count includes its share of the bonds, so a formally empty shell has one too.", "What a shell has below the lowest energy that is counted, as in the 2s bands of N, O and F, is left out, so its count can be short.", "Energies are from the Fermi level, and states are counted down to −12 eV, or −17 for Sb 5s. A shell may have gaps between its marks, so its centre is a mean and needn't be a level. Weight in a distant band can pull a mark far out, and the centre too.", "Densities of states are of both spins, and are converged to about 5%, except beside narrow peaks and in dips. Those at the Fermi level are averaged over about 0.1 eV, so beside a steep edge they take in its tail.", "The rest of the states lies in shells that aren't named, such as most elements' outer s, or in no orbital, as between the atoms. Most metals' empty p shells aren't projected on, so their neighbours' counts and shares take in part of that weight.", "The empty d shell of Sr is projected on for the shares, and not for the counts.", "The d shell of Sr is wide enough to take in part of the neighbours' states, so its weight at the Fermi level can be too high.", "These states are calculated without spin–orbit coupling, which would split Sb 5p and Se 4p."], "structure": {"cell": {"a": 3.765, "c": 26.177}, "sites": [["Sr", "2a", 0, 0, 0], ["Cu", "4d", 0, 0.5, 0.25], ["Sb", "4e", 0, 0, 0.4018], ["O", "8g", 0, 0.5, 0.064], ["Se", "4e", 0, 0, 0.1919]], "relaxed_in": "r²SCAN+rVV10", "starting_structure": "a calculated one from the Alexandria database"}, "values": {"filled_shells": {"Cu 3d": {"electrons_per_atom": 9.6, "centre_eV": -2.73, "lower_mark_eV": -4.1, "upper_mark_eV": -1.1}, "Sb 5s": {"electrons_per_atom": 1.5, "centre_eV": -6.7, "lower_mark_eV": -9.8, "upper_mark_eV": -0.8}, "Sb 5p": {"electrons_per_atom": 1.6, "centre_eV": -3.84, "lower_mark_eV": -5.7, "upper_mark_eV": -0.9}, "O 2p": {"electrons_per_atom": 5.1, "centre_eV": -2.95, "lower_mark_eV": -6.3, "upper_mark_eV": -1.0}, "Se 4p": {"electrons_per_atom": 4.6, "centre_eV": -3.15, "lower_mark_eV": -5.5, "upper_mark_eV": -0.4}}, "states_at_the_fermi_level_per_eV_per_atom": 0.3, "mean_states_per_eV_per_atom_in_ranges_from_the_fermi_level": {"−1.5 to 0 eV": 0.73, "−0.3 to 0 eV": 0.44, "0 to 0.3 eV": 0.26, "0 to 1.5 eV": 0.12}, "shares_at_the_fermi_level_percent": {"Se 4p": 47, "Cu 3d": 25, "O 2p": 12, "Sb 5s": 8, "Sb 5p": 4, "Sr 4d": 1, "the rest": 4}, "states_at_the_fermi_level_per_eV_per_atom_of_its_element": {"Sr 4d": 0.017, "Cu 3d": 0.41, "Sb 5s": 0.13, "Sb 5p": 0.073, "O 2p": 0.097, "Se 4p": 0.77}}, "ground_state": {"method": "r²SCAN+rVV10", "program": "our DFT code", "energy_above_hull_meV_per_atom": 105, "magnetic_order": "none"}, "notes_on_the_results": {"notes": ["Within 1.5 eV of the Fermi level the density of states, per eV and atom and averaged over about 0.1 eV, is highest (1.30) at −1.15 eV. It stays above half of that from −1.48 to −0.63 eV. Within 1.5 eV of the Fermi level it is lowest (0.000) at +1.25 eV."]}, "run_times": {"this_property": ["Our DFT code, r²SCAN+rVV10 single point with density of states, 2 runs (11 atoms, 10×10×10 k-mesh, 18×18×18 k-mesh for the density of states): 54 s to 1.9 min each on 16 vCPUs (Intel Xeon).", "Of these, the runs added for the analysis of the shells (methods run: r²SCAN+rVV10) used 30 vCPU-minutes.", "Of these, the runs added for the analysis of the Fermi level (methods run: r²SCAN+rVV10) used 14 vCPU-minutes.", "A calculation may also rest on runs that weren't added for it."]}}